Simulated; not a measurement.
{"formula": "RbCuMnSe2", "space_group": "I-4m2", "property": "magnetic ground state among collinear orders", "method": {"name": "r²SCAN", "program": "dft", "known_error": "On insulators without a U in our tests, it told rightly whether a magnet has a net moment or is an antiferromagnet in 124 of 135, missed measured ordered moments by 0.4 μB on average, and gave an order to 9 of 22 that really have none. Its competing phases and elements may have used any of our builds. Put on one zero, their energies agreed within 0.13 meV per atom in nine of ten, but about one magnetic run in fifty ended in another state."}, "notes": ["The moments are spins alone, and a site's is that within a sphere whose radius is about 0.4 of its atom's shortest bond."], "caution": "Some of these results are doubtful; see the notes after them.", "structure": {"cell": {"a": 4.102, "c": 14.275}, "sites": [["Rb", "2a", 0, 0, 0], ["Cu", "2c", 0, 0.5, 0.25], ["Mn", "2d", 0, 0.5, 0.75], ["Se", "4e", 0, 0, 0.353]], "relaxed_in": "r²SCAN", "starting_structure": "a calculated one, made by putting other elements into a structure from the Materials Project or the Crystallography Open Database and relaxing it with the learned potential PET-OMat"}, "values": {"magnetic_order": "antiferromagnetic", "kind_of_order_is_decided_in_this_method": true, "net_moment_μB_per_formula_unit": 0.0, "site_moments_μB": {"Mn": [4.1, -4.1]}, "list_of_orders": [{"order": "the ground state's order (spins opposed in all of the Mn–Mn pairs at 4.12 Å and half at 7.73 Å)", "energy_meV_per_magnetic_atom": -119}, {"order": "spins opposed in half of the Mn–Mn pairs at 4.12 Å and half at 7.73 Å", "energy_meV_per_magnetic_atom": -60}, {"order": "spins opposed in none of the Mn–Mn pairs at 4.12 Å and all at 7.73 Å", "energy_meV_per_magnetic_atom": -3.1}, {"order": "parallel spins", "energy_meV_per_magnetic_atom": 0}]}, "ground_state": {"method": "r²SCAN", "program": "dft", "energy_above_hull_meV_per_atom": 0}, "notes_on_the_results": {"notes": ["By their coarse meshes of k-points, the list's energies can be several meV off.", "Spins are opposed in all of the Mn–Mn pairs at 4.10 Å and in none at 5.80 Å. The spins form alternating (110) layers, 2.9 Å apart.", "This is the lowest state found from four collinear starts. The list's distances and energies, per Mn, are from rougher runs with fewer k-points, on the structure relaxed from parallel spins. With the two compared states relaxed and with the full k-points, this state lies 123 meV per Mn below parallel spins.", "Without a U, the gap in r²SCAN of a compound with moments on an open d shell can be several times too narrow."]}}